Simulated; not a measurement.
{"formula": "CsRb2LaCl6", "space_group": "R3", "property": "phonon spectrum", "method": {"name": "harmonic phonons by finite displacements in r²SCAN+rVV10", "program": "Our DFT code for the forces and phonopy 4.13 for the interpolation, with our own scripts for the force constants and sums", "known_error": "In our tests of r²SCAN, 11 of 136 crystals with a measured structure had an imaginary mode, and in 7 crystals whose lowest mode was at 20i to 73i cm⁻¹, VASP's lay within 9 cm⁻¹ of it."}, "notes": ["The force constants are from frozen waves at 4 distinct wavevectors, on a superlattice that is at least 16 Å across.", "The LO–TO splitting is from Born charges and ε∞ found by perturbation theory in our DFT code with r²SCAN.", "The optical frequencies at Γ are without the shift of the longitudinal modes.", "The zone's boundary is listed only where a wave doubles the cell.", "The dispersion's lines are in the reciprocal axes of the conventional cell, and run from Γ up to the wave that doubles the primitive cell. A point with * is interpolated, which is least sure for the lowest branches, and can make a real mode imaginary. At ζ = 0 the longitudinal modes have their shift for that direction.", "A negative frequency is an imaginary one.", "Wavevectors q are in the reciprocal axes of the conventional cell.", "The remaining notes are on the crystal's structure and ground state.", "The gap of a halide in r²SCAN+rVV10 is typically 25 to 35% too narrow, by our tests."], "caution": "Some of these results are doubtful; see the notes after them.", "structure": {"cell": {"a": 8.137, "c": 20.221}, "sites": [["Cs", "3a", 0, 0, 0], ["Rb", "3a", 0, 0, 0.2143], ["Rb", "3a", 0, 0, 0.7287], ["La", "3a", 0, 0, 0.514], ["Cl", "9b", -0.0076, 0.7325, 0.6028], ["Cl", "9b", 0.057, 0.3498, 0.1122]], "relaxed_in": "r²SCAN+rVV10", "starting_structure": "a calculated one from the Alexandria database"}, "values": {"has_imaginary_modes": true, "most_imaginary_frequency_cm-1": -14, "most_imaginary_at": "q = (1/2, 0, 1/2)", "highest_frequency_cm-1": 252, "optical_frequencies_at_gamma_cm-1": [42, 52, 52, 52, 64, 64, 69, 69, 72, 83, 83, 89, 100, 100, 101, 110, 113, 113, 144, 144, 144, 195, 195, 208, 211, 211, 246], "highest_longitudinal_frequency_at_gamma_cm-1": 252, "frequencies_at_zone_boundary_cm-1": {"q = (1/2, 0, 1/2)": [-14, 22, 28, 32, 38, 45, 56, 64, 66, 70, 72, 75, 79, 85, 89, 95, 101, 106, 108, 117, 118, 144, 148, 150, 195, 198, 210, 214, 241, 248], "q = (0, 0, 3/2)": [4, 27, 27, 35, 37, 37, 54, 65, 65, 73, 73, 76, 84, 84, 91, 99, 99, 100, 113, 113, 118, 144, 144, 151, 195, 195, 212, 212, 240, 252], "q = (0, 1/2, 1)": [15, 24, 26, 28, 31, 41, 47, 54, 58, 62, 77, 80, 84, 90, 91, 96, 99, 106, 113, 118, 121, 145, 147, 148, 196, 207, 212, 214, 225, 248]}, "dispersion_cm-1": {"(ζ, 0, 0)": {"ζ = 0": [0, 0, 0, 42, 52, 52, 52, 64, 65, 69, 69, 72, 83, 85, 89, 100, 101, 101, 110, 113, 120, 144, 145, 152, 195, 196, 208, 211, 246, 250], "ζ = 1/2*": [-9, 19, 26, 31, 39, 47, 52, 61, 63, 69, 73, 76, 81, 86, 90, 95, 101, 105, 110, 118, 119, 144, 147, 149, 196, 198, 212, 215, 238, 248], "ζ = 3/4*": [11, 16, 22, 36, 40, 49, 51, 53, 62, 71, 76, 78, 82, 86, 91, 96, 101, 103, 112, 116, 119, 144, 146, 149, 196, 196, 212, 217, 236, 249], "ζ = 3/2": [15, 24, 26, 28, 31, 41, 47, 54, 58, 62, 77, 80, 84, 90, 91, 96, 99, 106, 113, 118, 121, 145, 147, 148, 196, 207, 212, 214, 225, 248]}, "(ζ, ζ, 0)": {"ζ = 0": [0, 0, 0, 42, 52, 52, 52, 64, 65, 69, 69, 72, 83, 85, 89, 100, 101, 101, 110, 113, 120, 144, 145, 152, 195, 196, 208, 211, 246, 250], "ζ = 1/24*": [-1, 5, 10, 41, 50, 52, 53, 63, 64, 69, 70, 73, 82, 85, 89, 99, 101, 102, 109, 114, 120, 144, 145, 152, 195, 196, 208, 211, 246, 250], "ζ = 1/3*": [11, 17, 28, 29, 35, 39, 46, 58, 64, 68, 77, 80, 83, 86, 88, 96, 98, 106, 110, 118, 120, 144, 147, 149, 195, 201, 211, 219, 231, 248], "ζ = 1/2": [15, 24, 26, 28, 31, 41, 47, 54, 58, 62, 77, 80, 84, 90, 91, 96, 99, 106, 113, 118, 121, 145, 147, 148, 196, 207, 212, 214, 225, 248]}, "(0, 0, ζ)": {"ζ = 0": [0, 0, 0, 44, 52, 52, 52, 64, 64, 69, 69, 81, 83, 83, 89, 100, 100, 102, 113, 113, 114, 145, 145, 150, 195, 195, 211, 211, 240, 252], "ζ = 3/4*": [14, 18, 19, 37, 43, 50, 51, 60, 64, 70, 76, 81, 84, 84, 89, 97, 100, 101, 112, 114, 116, 144, 144, 151, 194, 196, 211, 212, 240, 252], "ζ = 3/2": [4, 27, 27, 35, 37, 37, 54, 65, 65, 73, 73, 76, 84, 84, 91, 99, 99, 100, 113, 113, 118, 144, 144, 151, 195, 195, 212, 212, 240, 252]}}, "density_of_states": {"bin_width_cm-1": 20, "percent_of_modes": [5, 10, 11, 13, 15, 14, 1, 10, 0, 6, 7, 3, 4], "percent_imaginary": 0.4}, "mean_frequency_cm-1": null, "zero_point_energy_meV_per_atom": null, "vibrational_entropy_J_per_K_mol_atoms": null, "isochoric_heat_capacity_J_per_K_mol_atoms": null}, "ground_state": {"method": "r²SCAN+rVV10", "program": "our DFT code", "energy_above_hull_meV_per_atom": 77, "magnetic_order": "none"}, "notes_on_the_results": {"notes": ["There are imaginary modes at 1 of the 4 wavevectors that were calculated. The lowest calculated mode is 14i cm⁻¹ at q = (1/2, 0, 1/2). It has 48% of its kinetic energy on Cl, 26% on Cs and 17% on Rb. Cl moves furthest. So the crystal would probably distort at 0 K, unless zero-point motion prevents it. Heat can make such a structure stable, which harmonic phonons can't show.", "The sums over the modes don't count as values, since they need every mode to be real. With every imaginary mode, which is 0.4% of all, taken as a real one of the same size, the sums over the zone give a mean frequency of 107 cm⁻¹, a zero-point energy of 19.9 meV per atom, and at 298 K an entropy of 47.9 and a heat capacity of 24.2 J/(K·mol of atoms). The lowest gap in the spectrum runs from 121 to 144 cm⁻¹."]}, "run_times": {"this_property": ["Our DFT code, r²SCAN+rVV10 single point, 21 runs (10 atoms, 32 k-points): 16 to 27 s each on 4 vCPUs (Intel Xeon), summing to 7.7 min.", "Our DFT code, r²SCAN+rVV10 single point, 72 runs (20 atoms, 16 k-points): 8 to 49 s each on 16 vCPUs (Intel Xeon), summing to 20 min.", "Our DFT code, r²SCAN DFPT permittivity and Born charges with their ground state (10 atoms, 3×3×3 k-mesh, further k-points of its own for the field's response): 11 s on 16 vCPUs (Intel Xeon).", "phonopy, phonon spectrum and thermal properties from given force constants (10 atoms): 3 s on 4 vCPUs (AMD EPYC).", "phonopy, phonon density of states from given force constants (10 atoms): 3 s on 4 vCPUs (AMD EPYC).", "phonopy, phonon dispersion from given force constants (10 atoms): 1 s on 4 vCPUs (AMD EPYC).", "Together these used 5.9 vCPU-hours."]}}